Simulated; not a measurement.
{"formula": "Ga2AlVO6", "space_group": "C2/c", "property": "relaxed structure and formation energy", "method": {"name": "r²SCAN+U (U = 1 eV on V)", "program": "dft", "known_error": "On oxides and halides with a U in our tests, it missed measured formation enthalpies by 0.03 eV per atom and volumes by 1% on average. Its competing phases and elements may have used any of our builds. Put on one zero, their energies agreed within 0.13 meV per atom in nine of ten, but about one magnetic run in fifty ended in another state."}, "notes": ["A learned potential took the relaxation's first steps, and DFT finished it. No distortion of lower symmetry was looked for, except any that an order of spins or orbitals brings, so the crystal may be unstable against one.", "The hull is built from a list of measured and predicted phases of these elements, in the same method. Most of those were relaxed by a learned potential and then loosely by DFT, which in a few left the potential's cell as it was.", "The energies of the metals with a U, and of O₂, F₂ and Cl₂, each have a shift that is fitted to measured formation enthalpies.", "A label such as O1 counts that element's sites, in the structure's order.", "Our list of phases has no other structure of this formula, so none was compared.", "In our tests on oxides, the gap in r²SCAN with a U missed measured ones by 0.5 eV on average, and was about as often too wide as too narrow.", "r²SCAN+U can choose the wrong magnetic order, or give one to a crystal that really has none."], "caution": "Some of these results are doubtful; see the notes after them.", "structure": {"cell": {"a": 9.393, "b": 8.611, "c": 5.131, "beta": 97.61}, "sites": [["Ga", "8f", 0.1886, 0.0963, 0.2981], ["Al", "4e", 0, 0.7685, 0.25], ["V", "4e", 0, 0.4091, 0.25], ["O", "8f", 0.1057, 0.2517, 0.089], ["O", "8f", 0.1121, 0.4044, 0.6277], ["O", "8f", 0.129, 0.0879, 0.6292]], "relaxed_in": "r²SCAN+U (U = 1 eV on V)", "before_relaxation": {"source": "a calculated one from the Alexandria database", "space_group": "C2/c", "cell": {"a": 9.511, "b": 8.867, "c": 5.159, "beta": 99.04}, "sites": [["Ga", "8f", 0.186, 0.0952, 0.3002], ["Al", "4e", 0, 0.7719, 0.25], ["V", "4e", 0, 0.4099, 0.25], ["O", "8f", 0.1052, 0.2479, 0.0881], ["O", "8f", 0.1118, 0.4046, 0.6244], ["O", "8f", 0.1301, 0.0884, 0.6333]]}}, "values": {"formation_energy_eV_per_atom": -2.573, "energy_above_hull_meV_per_atom": 0, "band_gap_eV": 1.82, "gap_is_direct": true, "least_direct_gap_eV": 1.82, "density_g_per_cm3": 5.06, "volume_Å3_per_atom": 10.28, "magnetic_order": "antiferromagnetic", "kind_of_order_is_decided_in_this_method": true, "net_moment_μB_per_formula_unit": 0.0, "dimensions_of_bonding": 3, "is_polar": false, "nearest_neighbours_Å": {"Ga–O": 1.82, "Al–O": 1.89, "V–O": 1.93}, "neighbours": {"Ga": "4 O (1 at 1.82 and 3 at 1.86 Å) [GaO₄ tetrahedron, angles 103 to 118°]", "Al": "6 O (4 at 1.89 and 2 at 1.97 Å) [AlO₆ octahedron, angles 82 to 98°]", "V": "6 O (2 at 1.93, 2 at 2.06 and 2 at 2.08 Å) [VO₆ octahedron, angles 78 to 99°]", "O1": "1 Ga at 1.82 Å, 1 Al at 1.89 Å and 1 V at 1.93 Å", "O2": "1 Ga at 1.86 Å, 1 Al at 1.97 Å and 2 V at 2.06 and 2.08 Å", "O3": "2 Ga at 1.86 Å and 1 Al at 1.89 Å"}, "shortest_distances_of_other_pairs_Å": {"Al–V": 2.99, "V–V": 3.01, "Ga–Ga": 3.06, "Ga–V": 3.22, "Ga–Al": 3.31}, "lowest_mixture_of_other_formulas": [{"formula": "GaVO3", "space_group": "C2/c", "share_of_atoms": 0.5, "formation_energy_eV_per_atom": -2.356, "structure_is_from": "our own calculations"}, {"formula": "Al2O3", "space_group": "R-3c", "share_of_atoms": 0.25, "formation_energy_eV_per_atom": -3.397, "structure_is_from": "the Materials Project"}, {"formula": "Ga2O3", "space_group": "C2/m", "share_of_atoms": 0.25, "formation_energy_eV_per_atom": -2.176, "structure_is_from": "the Materials Project"}], "energy_above_that_mixture_meV_per_atom": -2}, "notes_on_the_results": {"notes": ["Through its 4 O, Ga shares corners with 2 Ga (Ga–O–Ga 111°), 4 Al and 3 V. Through its 6 O, Al shares edges with 3 V, and corners with 8 Ga. Through its 6 O, V shares edges with 3 Al and 2 V, and corners with 6 Ga.", "The formation energy is relative to α-Ga, fcc Al, V's fitted energy and O₂'s fitted energy.", "Occupations of the d shells' natural orbitals, out of 1 for each spin, with U = 1 eV on V: V, majority 0.99 × 2, 0.28, 0.21, 0.14 and minority 0.23, 0.20, 0.10, 0.07, 0.06.", "The electrons with a U may settle in several states, and this is the lowest that a search found in this cell.", "The band gap is direct, at the zone-boundary point k = (1, 0, 0). Here k is in the reciprocal axes of the conventional cell."]}, "run_times": {"relaxation_and_ground_state": ["The learned potential PET-OMat, first guess at the structure, which DFT may not use (20 atoms): 12 s on 4 vCPUs (AMD EPYC).", "r²SCAN+U single point, 10 runs (20 atoms): from 10 s (48 k-points, light settings) to 48 s (30 k-points, spin-polarised, light settings) on 4 vCPUs, summing to 3.8 min.", "r²SCAN+U single point, 10 runs (spin-polarised): from 10 s (40 atoms, 24 k-points, light settings) to 33 s (20 atoms, 196 k-points) on 16 vCPUs (AMD EPYC), summing to 2.6 min.", "r²SCAN+U search for the lowest filling of the orbitals, 2 runs (20 atoms, 12 k-points, spin-polarised, light settings): 33 to 53 s each on 4 vCPUs.", "r²SCAN+U relaxation, 2 runs (20 atoms, 48 k-points, spin-polarised, 6 steps): 13 to 19 s each on 16 vCPUs (AMD EPYC).", "r²SCAN+U single point with band energies, 2 runs (20 atoms, 196 k-points, spin-polarised): 33 s (bands at 5 k-points) and 46 s (bands at 80 k-points) on 16 vCPUs (AMD EPYC).", "Together these used 93 vCPU-minutes."]}}